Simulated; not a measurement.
{"formula": "Y3ZnN", "space_group": "Cmcm", "property": "magnetic moments under pressure", "method": {"name": "r²SCAN, from cells of slightly less and more volume with the shape and atoms relaxed, at 0 K", "program": "dft", "known_error": "In our tests of r²SCAN on three strongly magnetic metals, the net moment's fall with pressure was within 12% of the measured one in two of them, but three times too small in YFe₂, and in 29 crystals whose d ln m/d ln V was 1 or more, another meta-GGA found no magnetic order in half, and typically differed by a factor of two in the rest."}, "notes": ["The remaining notes are on the crystal's structure and ground state.", "r²SCAN can give a metal moments that are too large, or that the real one lacks, and can choose the wrong order."], "caution": "The crystal's structure or ground state is in some doubt; see the notes after the results.", "values": {"log_moment_slope_with_log_volume": 0.14, "hydrostatic_bulk_modulus_GPa": 79.9}, "structure": {"cell": {"a": 3.582, "b": 12.548, "c": 9.542}, "sites": [["Y", "4c", 0, 0.0582, 0.25], ["Y", "8f", 0, 0.3759, 0.0556], ["Zn", "4c", 0, 0.7459, 0.25], ["N", "4a", 0, 0, 0]], "relaxed_in": "r²SCAN", "starting_structure": "a calculated one from the Alexandria database"}, "ground_state": {"method": "r²SCAN", "program": "dft", "energy_above_hull_meV_per_atom": 71, "magnetic_order": "ferromagnetic", "kind_of_order_is_decided_in_this_method": false}, "notes_on_the_results": {"notes": ["With 2% less and more volume (steps of 0.02 in ln V), and the shape and atoms relaxed, in the same magnetic order, the pressure changes by +1.66 and −1.53 GPa, which is a bulk modulus of 79.9 GPa. Each 1% of volume changes a by 0.28%, b by 0.39% and c by 0.33%.", "The integral of the spin density's size, which is 0.27 μB per atom, changes by −0.37% when squeezed and by +0.20% when stretched, so d ln m/d ln V is 0.14. The net moment changes by −0.010 and +0.008 μB per formula unit.", "The remaining notes are on the crystal's structure and ground state.", "The crystal lies 71 meV per atom above another structure of this formula, one from Alexandria in space group Pnma."]}, "run_times": {"this_property": ["r²SCAN relaxation in a fixed cell, 6 runs (10 atoms, 432 k-points, spin-polarised): from 24 s (1 step) to 49 s (3 steps) on 16 vCPUs (AMD EPYC), summing to 3.5 min."]}}